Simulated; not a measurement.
{"formula": "Rh2Pt3Sn", "space_group": "Fddd", "property": "plasma frequency and Fermi velocity", "method": {"name": "r²SCAN", "program": "The DFT code and BoltzTraP2 26.3.1", "known_error": "In our tests on 28 metals, its plasma frequencies missed the measured ones by 13% in the median and were mostly too high, most of all in the magnets Fe and FeSn, at 1.7 and 2.6 times the measured."}, "notes": ["BoltzTraP2 interpolated the bands from 10205 irreducible k-points. The sums over the Fermi surface are at 300 K, without spin–orbit coupling. The plasma frequency is Drude's, unscreened. All electrons are taken to have one mean free path λ, which isn't calculated. Correlations that make electrons heavier are left out.", "These are the figures of the magnetic order that is given, and can change much with that order.", "The remaining notes are on the crystal's structure and ground state.", "The magnetic orders were compared without spin–orbit coupling, which is strong on Rh, and can change which is lowest.", "r²SCAN can give a metal moments that are too large, or that the real one lacks, and can choose the wrong order."], "structure": {"origin_choice": 2, "cell": {"a": 5.639, "b": 7.809, "c": 16.876}, "sites": [["Rh", "16g", 0.125, 0.125, 0.4557], ["Pt", "8a", 0.125, 0.125, 0.125], ["Pt", "16g", 0.125, 0.125, 0.2893], ["Sn", "8b", 0.125, 0.125, 0.625]], "relaxed_in": "r²SCAN", "starting_structure": "a calculated one from the Alexandria database"}, "values": {"plasma_frequency_eV": 3.9, "rms_fermi_velocity_1e5_m_per_s": 3.16, "resistivity_times_mean_free_path_1e-16_ohm_m2": 12.3, "lowest_plasma_frequency_eV": 3.78, "highest_plasma_frequency_eV": 4.01, "resistivity_times_mean_free_path_along_best_axis_1e-16_ohm_m2": 11.9, "resistivity_times_mean_free_path_along_worst_axis_1e-16_ohm_m2": 12.9, "spin_polarisation_of_current_percent": 47}, "ground_state": {"method": "r²SCAN", "program": "dft", "energy_above_hull_meV_per_atom": 66, "magnetic_order": "ferromagnetic"}, "notes_on_the_results": {"notes": ["The plasma frequency is 4.01 eV along c, 3.90 along b and 3.78 along a, with a root mean square of 3.90.", "The resistivity times λ is 11.9 × 10⁻¹⁶ Ω m² along a, 12.1 along b and 12.9 along c, with a harmonic mean of 12.3.", "The mean plasma frequency is 3.34 eV for the majority spin and 2.01 eV for the minority spin, which add in squares. In these sums the two spins have 0.31 and 0.59 states per eV and atom, with root-mean-square velocities of 4.59 and 2.02 × 10⁵ m/s. With one relaxation time, the current's spin polarisation is 47%, in favour of the majority spin."]}, "run_times": {"this_property": ["r²SCAN single point with band energies, 46 runs (12 atoms, 495 k-points, spin-polarised): from 40 s (bands at 425 k-points) to 3.3 min (bands at 426 k-points) on 16 vCPUs, summing to 72 min.", "BoltzTraP2, band interpolation and Boltzmann transport, 4 runs (12 atoms, 24 bands): from 13 s (77 irreducible k-points) to 21 s (1,330 irreducible k-points) on 4 vCPUs (Intel Xeon), summing to 64 s.", "BoltzTraP2, band interpolation and Boltzmann transport, 2 runs (12 atoms, 24 bands): 63 s (3,449 irreducible k-points) and 7.8 min (10,205 irreducible k-points) on 32 vCPUs (Intel Xeon).", "Together these used 24 vCPU-hours."]}}